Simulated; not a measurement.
{"formula": "Sr(ClO3)2", "space_group": "Fdd2", "property": "piezoelectric response", "method": {"name": "r²SCAN, from the Berry phases and stresses of strained cells, the Born charges and the vibrations at Γ, at 0 K", "program": "dft", "known_error": "In our tests of r²SCAN on three crystals like wurtzite, d₃₃ was 2 to 20% from the measured one, and a soft crystal's coefficients, or those whose electrons' and atoms' parts largely cancel, can be much further off."}, "notes": ["The remaining notes are on the crystal's structure and ground state.", "The gap in r²SCAN is typically 20 to 30% too narrow, by our tests."], "caution": "Some of these results are doubtful; see the notes after them.", "values": {"largest_longitudinal_e_C_per_m2": null, "largest_longitudinal_d_pC_per_N": null, "largest_shear_d_pC_per_N": null, "size_of_hydrostatic_d_pC_per_N": null, "largest_longitudinal_g_mV_m_per_N": null, "largest_thickness_coupling_k2_percent": null, "largest_shear_thickness_coupling_k2_percent": null, "largest_clamped_film_e31f_C_per_m2": null, "largest_harvesting_figure_GPa": null, "e_C_per_m2": null, "d_pC_per_N": null}, "structure": {"cell": {"a": 11.528, "b": 12.619, "c": 7.466}, "sites": [["Sr", "8a", 0, 0, 0], ["Cl", "16b", 0.0533, 0.2309, 0.6862], ["O", "16b", 0.0116, 0.368, 0.231], ["O", "16b", 0.0407, 0.1927, 0.1297], ["O", "16b", 0.1224, 0.2088, 0.5243]], "relaxed_in": "r²SCAN", "starting_structure": "a calculated one from the Materials Project"}, "ground_state": {"method": "r²SCAN", "program": "dft", "energy_above_hull_meV_per_atom": 115, "magnetic_order": "none"}, "notes_on_the_results": {"notes": ["No reliable coefficients were found. The lowest vibration at Γ has a frequency of 13i cm⁻¹, which is within its error of zero, so the calculation can't tell whether the crystal would distort. That vibration's kinetic energy is 52% O, 38% Sr and 10% Cl."]}, "run_times": {"this_property": ["r²SCAN DFPT Γ-point phonons, permittivity and Born charges with their ground state (18 atoms, 32 k-points, further k-points of its own for the field's response): 71 s on 16 vCPUs (Intel Xeon)."]}}